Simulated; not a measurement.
{"formula": "K3Mn2O8", "space_group": "R-3m", "property": "orbital make-up of the electronic states", "method": {"name": "r²SCAN+U (U = 1.7 eV on Mn), with Löwdin's projections of the states", "program": "our DFT code", "known_error": "In our tests on eleven compounds of Cr to Ni, VASP's U, which acts on other orbitals than our DFT code's, gave the d states 1 to 9 points more of the valence edge, in one made the lowest empty state another band's, and moved the d states' centre up by up to 0.4 eV and the anion's p down by up to 0.6 in the five where those were compared, while another choice of orbitals often changes a share by 10 to 60% of itself."}, "notes": ["Our DFT code projects the states on free atoms' orbitals, made orthogonal by Löwdin's method, and our own script averages over energy, so counts and shares are approximate.", "A shell's centre is the mean energy of the middle 80% of its filled states, over all its element's atoms, and its marks are the means around their 10% and 90% points. Its count includes its share of the bonds, so a formally empty shell has one too.", "What a shell has below the lowest energy that is counted, as in the 2s bands of N, O and F, is left out, so its count can be short.", "Energies are from the Fermi level, and states are counted down to −12 eV, or −17 for K 3p. A shell may have gaps between its marks, so its centre is a mean and needn't be a level. Weight in a distant band can pull a mark far out, and the centre too.", "The U lowers the filled states of the shell that it acts on and raises the empty ones, so these figures depend on its size.", "Densities of states are of both spins, and are converged to about 5%, except beside narrow peaks and in dips. Those at the Fermi level are averaged over about 0.1 eV, so beside a steep edge they take in its tail.", "The empty d shell of K isn't projected on, though those of Ca, Sr and Ba are. So the other atoms' figures take in part of that weight, and can read up to about a fifth higher than they would beside one of those three.", "The rest of the states lies in shells that aren't named, such as most elements' outer s, or in no orbital, as between the atoms. Most metals' empty p shells aren't projected on, so their neighbours' counts and shares take in part of that weight.", "The remaining notes are on the crystal's structure and ground state.", "r²SCAN+U can choose the wrong magnetic order, or give one to a crystal that really has none."], "caution": "The crystal's structure or ground state is in some doubt; see the notes after the results.", "structure": {"cell": {"a": 5.724, "c": 21.168}, "sites": [["K", "3a", 0, 0, 0], ["K", "6c", 0, 0, 0.2036], ["Mn", "6c", 0, 0, 0.4077], ["O", "6c", 0, 0, 0.3316], ["O", "18h", 0.1536, 0.8464, 0.5663]], "relaxed_in": "r²SCAN+U (U = 1.7 eV on Mn)", "starting_structure": "a calculated one from the Materials Project"}, "values": {"filled_shells": {"K 3p": {"electrons_per_atom": 6.0, "centre_eV": -12.56, "lower_mark_eV": -12.7, "upper_mark_eV": -12.4}, "Mn 3d": {"electrons_per_atom": 4.7, "centre_eV": -5.73, "lower_mark_eV": -6.2, "upper_mark_eV": -4.4}, "O 2p": {"electrons_per_atom": 4.7, "centre_eV": -3.67, "lower_mark_eV": -5.9, "upper_mark_eV": -2.1}}, "states_at_the_fermi_level_per_eV_per_atom": 0.29, "mean_states_per_eV_per_atom_in_ranges_from_the_fermi_level": {"−1.5 to 0 eV": 0.052, "−0.3 to 0 eV": 0.26, "0 to 0.3 eV": 0.35, "0 to 1.5 eV": 0.31}, "shares_at_the_fermi_level_percent": {"O 2p": 57, "Mn 3d": 39, "the rest": 3}, "states_at_the_fermi_level_per_eV_per_atom_of_its_element": {"Mn 3d": 0.76, "O 2p": 0.28}}, "ground_state": {"method": "r²SCAN+U", "program": "our DFT code", "energy_above_hull_meV_per_atom": 41, "magnetic_order": "ferromagnetic", "kind_of_order_is_decided_in_this_method": false}, "notes_on_the_results": {"notes": ["Within 1.5 eV of the Fermi level the density of states, per eV and atom and averaged over about 0.1 eV, is highest (0.44) at the upper end of that range. Unaveraged, it is under 0.002, as in a gap or a very light band, from about −1.83 to −0.28 eV.", "The remaining notes are on the crystal's structure and ground state.", "The magnetic order is undecided, since the lowest states are too close to rank with confidence.", "In its magnetic order, a distortion strains the crystal by up to 0.2%, which is averaged out in the structure that is given.", "The electrons with a U may settle in several states, and this is the lowest that a search found in this cell.", "The crystal comes out as a metal with its U, which suits insulators: a U favours moments, and an order of charges or orbitals that would open a gap can be missed."]}, "run_times": {"this_property": ["Our DFT code, r²SCAN+U single point with density of states (13 atoms, 320 k-points, 1,960-point k-mesh for the density of states, spin-polarised): 2.4 min on 16 vCPUs (Intel Xeon)."]}}